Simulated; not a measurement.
{"formula": "LaPt4Zn6", "space_group": "P-6m2", "property": "electric field gradients and quadrupole couplings", "method": {"name": "r²SCAN", "program": "dft", "known_error": "In our tests on 74 crystals, 83 quadrupole couplings of various elements lay typically 10% from the measured ones, and within 25% four times in five, though small ones can be far off."}, "notes": ["Spin–orbit coupling is left out, which can move the gradients at and beside Pt. In our tests it moved some heavy elements' by next to nothing, and Bi's in Bi₂Se₃ by over half."], "caution": "Some of these results are doubtful; see the notes after them.", "structure": {"cell": {"a": 7.284, "c": 4.051}, "sites": [["La", "1a", 0, 0, 0], ["Pt", "1c", "1/3", "2/3", 0], ["Pt", "3k", 0.7997, 0.2003, 0.5], ["Zn", "3j", 0.5355, 0.4645, 0], ["Zn", "3k", 0.2039, 0.7961, 0.5]], "relaxed_in": "r²SCAN", "starting_structure": "a calculated one from the Alexandria database"}, "values": {"sites": null}, "ground_state": {"method": "r²SCAN", "program": "dft", "energy_above_hull_meV_per_atom": 24, "magnetic_order": "none"}, "notes_on_the_results": {"notes": ["The gradients are for atoms at rest. Vzz is the tensor's principal value of largest size, in 10²¹ V/m², and η its asymmetry. A site's number counts its element's sites in the structure's order. None is given as a value, since a gradient at Pt didn't settle.", "The gradient at Pt1 didn't settle, since its Vzz of about −0.06 changes by 0.10 on a coarser mesh of k-points.", "At Pt2, Vzz = +10.2 along c and η = 0.59. A coarser mesh of k-points changes it by 14%.", "By Löwdin's projections, Pt2's d orbitals hold 9.29 electrons, and dxy + dx²−y² − (dxz + dyz)/2 − dz² is −0.01, with z along the axis of Vzz. These counts move charge from anions to cations, so they compare only between sites with like neighbours, and to about 0.03 electron. A positive imbalance makes Vzz more positive, but uneven p orbitals, which aren't counted, often outweigh it.", "Vzz at other sites: La −9.59, Zn1 −1.29, Zn2 +2.72.", "At another element's site that isn't called unsure, a coarser mesh of k-points may change the gradient by up to a quarter, or by 0.04 × 10²¹ V/m² where it is small."]}, "run_times": {"this_property": ["r²SCAN single point with electric field gradients (11 atoms, 1,296 k-points, 800 eV cutoff): 69 s on 16 vCPUs (AMD EPYC).", "r²SCAN single point with electric field gradients (11 atoms, 588 k-points, 800 eV cutoff): 1.7 min on 4 vCPUs (AMD EPYC).", "r²SCAN single point (11 atoms, 588 k-points): 41 s on 4 vCPUs (AMD EPYC).", "Together these used 28 vCPU-minutes."]}}